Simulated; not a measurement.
{"formula": "Zr2Ni2InBi", "space_group": "I-42d", "property": "elastic stiffness", "method": {"name": "r²SCAN, from the stresses under strains of about 1% with the atoms relaxed, at 0 K", "program": "dft", "known_error": "In our tests of r²SCAN on semiconductors and insulators without moments, the bulk modulus was typically 6% from the measured one (167 crystals), and the shear modulus 4%, mostly too high (57)."}, "notes": ["The constants are the independent ones, in Voigt's notation, with x along a and y in the plane of a and b.", "The first three moduli are a polycrystal's, as Hill's means of Reuss's and Voigt's bounds, and they give the sound speeds and the Debye temperature. The hydrostatic bulk modulus is a single crystal's, in the limit of zero pressure. The minimum conductivity is Cahill's estimate of what vibrations alone would carry in the same solid fully disordered, at high temperature, and isn't the crystal's.", "An elastically stable crystal can still have unstable vibrations.", "The values leave out spin–orbit coupling.", "The remaining notes are on the crystal's structure and ground state.", "Without spin–orbit coupling, the gap in r²SCAN of a compound of Pb, Bi or Po can be far wider than the real one, as it is in PbTe and Bi₂Te₃."], "structure": {"cell": {"a": 6.171, "c": 12.371}, "sites": [["Zr", "8c", 0, 0, 0.2443], ["Ni", "8d", 0.2502, 0.25, 0.125], ["In", "4a", 0, 0, 0], ["Bi", "4b", 0, 0, 0.5]], "relaxed_in": "r²SCAN", "starting_structure": "a calculated one from the Open Quantum Materials Database"}, "values": {"bulk_modulus_GPa": 121, "shear_modulus_GPa": 70.6, "young_modulus_GPa": 177, "poisson_ratio": 0.26, "elastically_stable": true, "elastic_constants_GPa": {"C11": 235, "C12": 66.0, "C13": 65.3, "C33": 228, "C44": 63.0, "C66": 63.3}, "density_g_per_cm3": 8.79, "hydrostatic_bulk_modulus_GPa": 121, "bulk_modulus_bounds_GPa": [121, 121], "shear_modulus_bounds_GPa": [69.9, 71.2], "universal_anisotropy_index": 0.1, "bulk_over_shear_modulus": 1.72, "young_moduli_along_x_y_z_GPa": [206, 206, 200], "linear_compressibilities_along_x_y_z_per_TPa": [2.71, 2.71, 2.83], "longitudinal_sound_speed_km_per_s": 4.95, "transverse_sound_speed_km_per_s": 2.83, "mean_sound_speed_km_per_s": 3.15, "debye_temperature_K": 347, "minimum_lattice_thermal_conductivity_W_per_m_K": 0.81}, "ground_state": {"method": "r²SCAN", "program": "dft", "energy_above_hull_meV_per_atom": 0, "magnetic_order": "none"}, "run_times": {"this_property": ["r²SCAN relaxation in a fixed cell for the elastic constants, 4 runs (12 atoms, 245 k-points): from 33 s (3 steps) to 45 s (4 steps) on 16 vCPUs (AMD EPYC), summing to 2.6 min."]}}